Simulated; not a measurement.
{"formula": "K3LiV2F9", "space_group": "C2/m", "property": "band gap", "method": {"name": "HSE06, without phonons or spin–orbit coupling", "program": "dft", "known_error": "In our tests HSE06 left no gap in two magnets that are measured to have one of about 1 eV or more."}, "notes": ["The calculation keeps the crystal's symmetry, so it could miss a gap that needs orbitals or charges to order, or atoms to pair.", "The remaining notes are on the crystal's structure and ground state.", "r²SCAN+U can choose the wrong magnetic order, or give one to a crystal that really has none.", "With a U, an order of the d orbitals can distort a crystal far more than it really does."], "caution": "The crystal's structure or ground state is in some doubt; see the notes after the results.", "structure": {"cell": {"a": 9.928, "b": 5.666, "c": 7.007, "beta": 90.88}, "sites": [["K", "2a", 0, 0, 0], ["K", "4i", 0.3337, 0, 0.6493], ["Li", "2c", 0, 0, 0.5], ["V", "4i", 0.3331, 0, 0.17], ["F", "2b", 0, 0.5, 0], ["F", "4e", 0.25, 0.25, 0], ["F", "4i", 0.1674, 0, 0.3276], ["F", "8j", 0.0852, 0.253, 0.6719]], "relaxed_in": "r²SCAN+U (U = 1 eV on V)", "starting_structure": "a calculated one from the Alexandria database"}, "values": {"band_gap_eV": 0.0, "sizes_of_the_largest_moments_within_atomic_spheres_μB": {"V": 1.87}}, "ground_state": {"method": "r²SCAN+U", "program": "dft", "energy_above_hull_meV_per_atom": 10, "band_gap_eV": 0.0, "magnetic_order": "antiferromagnetic"}, "notes_on_the_results": {"notes": ["The bands touch, cross or nearly do, so any gap is under 0.05 eV.", "The band edges aren't followed once the gap has closed, so how far the bands overlap or have crossed is unknown.", "The remaining notes are on the crystal's structure and ground state.", "The crystal's relaxation began in space group P-3m1 with 15 atoms in the primitive cell, and didn't keep that symmetry.", "The ground state's Fermi level lies about 0.4 eV above a gap of about 0.3 eV, with 2 electrons between them for every 30 atoms, and about 0.2 eV below a gap of about 2.5 eV, with 2 holes between them for every 30 atoms.", "The crystal comes out as a metal with its U, which suits insulators: a U favours moments, and an order of charges or orbitals that would open a gap can be missed."]}, "run_times": {"this_property": ["HSE06 single point with band energies, 2 runs (30 atoms, 45 k-points, bands at 14 k-points, spin-polarised): 68 s to 1.8 min each on 32 vCPUs (AMD EPYC).", "PBEsol+U single point, 2 runs (30 atoms, 8 k-points, spin-polarised): 7 to 9 s each on 4 vCPUs (AMD EPYC).", "PBEsol+U search for the lowest filling of the orbitals (30 atoms, 8 k-points, spin-polarised, light settings): 57 s on 4 vCPUs (AMD EPYC).", "Together these used 98 vCPU-minutes."]}}